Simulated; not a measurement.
{"formula": "Li3Ta7O19", "space_group": "P6_3/m", "property": "electric field gradients and quadrupole couplings", "method": {"name": "r²SCAN", "program": "dft", "known_error": "In our tests on 74 crystals, 83 quadrupole couplings of various elements lay typically 10% from the measured ones, and within 25% four times in five, though small ones can be far off."}, "notes": ["The gradients are for atoms at rest. Vzz is the tensor's principal value of largest size. A coupling is the size of eQVzz/h, for the isotope's tabulated quadrupole moment Q (Stone, IAEA, INDC(NDS)-0833, 2021). A site's number counts its element's sites in the structure's order.", "Spin–orbit coupling is left out, which can move the gradients at and beside Ta. In our tests it moved some heavy elements' by next to nothing, and Bi's in Bi₂Se₃ by over half.", "The remaining notes are on the crystal's structure and ground state.", "In a wide-gap oxide of Ti, V, Nb, Ta, Mo or W, the gap in r²SCAN is typically 0 to 15% below the measured edge of absorption, by our tests."], "structure": {"cell": {"a": 6.243, "c": 19.921}, "sites": [["Li", "6g", 0.5, 0, 0], ["Ta", "2b", 0, 0, 0], ["Ta", "12i", 0.0289, 0.3341, 0.155], ["O", "4e", 0, 0, 0.1639], ["O", "4f", "1/3", "2/3", 0.1407], ["O", "6h", 0.0708, 0.3627, 0.25], ["O", "12i", 0.0558, 0.2903, 0.0547], ["O", "12i", 0.088, 0.4217, 0.6496]], "relaxed_in": "r²SCAN", "starting_structure": "a calculated one from the Materials Project"}, "values": {"sites": {"Li": {"Vzz_1e21_V_per_m2": -0.52, "asymmetry": 0.36, "Vzz_axis": "towards a neighbouring O", "isotope": "7Li", "quadrupole_coupling_size_MHz": 0.506, "highest_NQR_line_MHz": 0.259}, "Ta1": {"Vzz_1e21_V_per_m2": 11.3, "asymmetry": 0.0, "isotope": "181Ta", "quadrupole_coupling_size_MHz": 867, "highest_NQR_line_MHz": 186}, "Ta2": {"Vzz_1e21_V_per_m2": 32.2, "asymmetry": 0.39, "isotope": "181Ta", "quadrupole_coupling_size_MHz": 2469, "highest_NQR_line_MHz": 521}, "O1": {"Vzz_1e21_V_per_m2": -2.95, "asymmetry": 0.0, "isotope": "17O", "quadrupole_coupling_size_MHz": 1.82, "highest_NQR_line_MHz": 0.547}, "O2": {"Vzz_1e21_V_per_m2": -2.29, "asymmetry": 0.0, "isotope": "17O", "quadrupole_coupling_size_MHz": 1.42, "highest_NQR_line_MHz": 0.426}, "O3": {"Vzz_1e21_V_per_m2": -2.37, "asymmetry": 0.79, "isotope": "17O", "quadrupole_coupling_size_MHz": 1.47, "highest_NQR_line_MHz": 0.402}, "O4": {"Vzz_1e21_V_per_m2": 1.73, "asymmetry": 0.38, "isotope": "17O", "quadrupole_coupling_size_MHz": 1.07, "highest_NQR_line_MHz": 0.312}, "O5": {"Vzz_1e21_V_per_m2": 2.71, "asymmetry": 0.35, "isotope": "17O", "quadrupole_coupling_size_MHz": 1.68, "highest_NQR_line_MHz": 0.492}}}, "ground_state": {"method": "r²SCAN", "program": "dft", "energy_above_hull_meV_per_atom": 66, "magnetic_order": "none"}, "run_times": {"this_property": ["r²SCAN single point with electric field gradients (58 atoms, 72 k-points): 23 s on 16 vCPUs (AMD EPYC)."]}}